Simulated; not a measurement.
{"series": "The Si adatom on NiSi2 (fluorite)", "what_changes": "the face", "about": "These values are gathered from the members' own records, and the series may have further members that aren't given here. A pair of members is compared in the methods that have both. The methods disagree on it if two put it in opposite orders, each by more than any stated margin, and it's otherwise too close to tell if one is within that margin. Signs are counted likewise. A percentage is null where the mean size is within the margin. Agreement between methods doesn't show that they're right.", "quantities": [{"quantity": "its migration barrier in the easiest direction, in eV", "methods_and_checks": ["Plane-wave DFT, on the structures of each member's meta-GGA, which began from a learned potential's search. PBEsol and RPBE are single points. A migration barrier is the highest saddle of the lowest route found on which the defect advances without end, over the lowest form that has the same atoms, which needn't lie on that route. The faces are bare and relaxed, and are ideal cuts unless a note says otherwise. A plane's energy here is the mean of an ideal cut's two sides, so a single face of another plane can be lower. This method missed its lab check. The main method differed from 11 measured barriers of a metal's own adatom, on faces of Al, Cu, Ir, Rh and W, by 22% on average (9 too high), and gave no value for 1 more. Our limit for passing is 20%. Vacancies, formation energies and compounds' faces are unchecked."], "members": [{"member": "(110)", "note": "Its cell has 90 sites. From the route's own lowest form its barrier is 0.12 eV in r²SCAN. In r²SCAN the Ni vacancy on (110) forms for under 0.15 eV, so in equilibrium this face wouldn't stay as it was cut. In r²SCAN the Si adatom on (110) forms for under 0.15 eV, so in equilibrium this face wouldn't stay as it was cut.", "r²SCAN": 0.81, "PBEsol": 0.66, "RPBE": 0.7}, {"member": "(111)", "note": "Its cell has 81 sites. In r²SCAN the Si adatom on (111) forms for under 0.15 eV, so in equilibrium this face wouldn't stay as it was cut.", "r²SCAN": 1.23, "PBEsol": 1.08, "RPBE": 1.04}, {"member": "(311)", "note": "Its cell has 85 sites. The potential's search left paths untried or unsettled that might be lower. On the potential it also had a lower form that was too wide, deep or tangled to be followed. In r²SCAN the Ni vacancy on (311) forms for under 0.15 eV, so in equilibrium this face wouldn't stay as it was cut. In r²SCAN the Si adatom on (311) forms for under 0.15 eV, so in equilibrium this face wouldn't stay as it was cut. In r²SCAN the Si vacancy on (311) forms for under 0.15 eV, so in equilibrium this face wouldn't stay as it was cut.", "r²SCAN": 1.03, "PBEsol": 0.95, "RPBE": 0.85}, {"member": "(331)", "note": "Its cell has 69 sites. In r²SCAN the Ni vacancy on (331) forms for under 0.15 eV, so in equilibrium this face wouldn't stay as it was cut. In r²SCAN the Si adatom on (331) forms for under 0.15 eV, so in equilibrium this face wouldn't stay as it was cut.", "r²SCAN": 0.73, "PBEsol": 0.66, "RPBE": 0.67}], "agreement": {"margin": 0.05, "all methods": {"on_each_member's_sign": {"agree": 4, "disagree": 0}, "on_each_pair's_order": {"agree": 5, "disagree": 0, "too_close_to_tell": 1}}, "PBEsol against r²SCAN": {"on_each_member's_sign": {"agree": 4, "disagree": 0}, "on_each_pair's_order": {"agree": 5, "disagree": 0, "too_close_to_tell": 1}, "mean_difference": -0.112, "mean_absolute_difference_as_percent_of_the_mean_size": 11.8, "mean_absolute_difference_in_changes_between_members_as_percent_of_their_mean_size": 18.0}, "RPBE against r²SCAN": {"on_each_member's_sign": {"agree": 4, "disagree": 0}, "on_each_pair's_order": {"agree": 5, "disagree": 0, "too_close_to_tell": 1}, "mean_difference": -0.135, "mean_absolute_difference_as_percent_of_the_mean_size": 14.2, "mean_absolute_difference_in_changes_between_members_as_percent_of_their_mean_size": 26.7}}}]}